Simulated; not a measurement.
{"formula": "FrGeF5", "space_group": "Imma", "property": "electric field gradients and quadrupole couplings", "method": {"name": "r²SCAN", "program": "dft", "known_error": "In our tests on 74 crystals, 83 quadrupole couplings of various elements lay typically 10% from the measured ones, and within 25% four times in five, though small ones can be far off."}, "notes": ["The gradients are for atoms at rest. Vzz is the tensor's principal value of largest size. A coupling is the size of eQVzz/h, for the isotope's tabulated quadrupole moment Q (Stone, IAEA, INDC(NDS)-0833, 2021). A site's number counts its element's sites in the structure's order.", "We haven't compared a gradient at Fr with measurement, so the known error doesn't cover it.", "The values leave out spin–orbit coupling.", "The remaining notes are on the crystal's structure and ground state.", "Nearly all the compounds of Fr from which the hull is built are copies of like elements' compounds, so a missing competing phase is likelier than usual.", "The gap of a halide in r²SCAN is typically 25 to 35% too narrow, by our tests."], "structure": {"cell": {"a": 7.637, "b": 8.424, "c": 8.326}, "sites": [["Fr", "4e", 0, 0.25, 0.722], ["Ge", "4c", 0.25, 0.25, 0.25], ["F", "4e", 0, 0.25, 0.2927], ["F", "8g", 0.25, 0.0406, 0.25], ["F", "8i", 0.2126, 0.25, 0.0412]], "relaxed_in": "r²SCAN", "starting_structure": "a guess, made by putting other elements into another crystal's structure, with its cell estimated from like compounds, by learned potentials and a fit to DFT's volumes"}, "values": {"sites": {"Fr": {"Vzz_1e21_V_per_m2": 7.09, "asymmetry": 0.21}, "Ge": {"Vzz_1e21_V_per_m2": 16.8, "asymmetry": 0.02, "Vzz_axis": "towards a neighbouring F", "isotope": "73Ge", "quadrupole_coupling_size_MHz": 79.8, "highest_NQR_line_MHz": 13.3}, "F1": {"Vzz_1e21_V_per_m2": 17.5, "asymmetry": 0.09}, "F2": {"Vzz_1e21_V_per_m2": 15.5, "asymmetry": 0.16}, "F3": {"Vzz_1e21_V_per_m2": 15.6, "asymmetry": 0.16}}}, "ground_state": {"method": "r²SCAN", "program": "dft", "energy_above_hull_meV_per_atom": 0, "magnetic_order": "none"}, "notes_on_the_results": {"notes": ["Among the atoms of Ge, Vzz lies along 2 different directions.", "By Löwdin's projections, Ge's p orbital along the axis of Vzz holds 0.45 electrons, and the two across it 0.45 each on average. These counts move charge from anions to cations, so they compare only between sites with like neighbours, and to about 0.03 electron. In our tests an imbalance of under 0.2 electron followed the gradient poorly."]}, "run_times": {"this_property": ["r²SCAN single point with electric field gradients (14 atoms, 192 k-points): 30 s on 4 vCPUs (Intel Xeon).", "r²SCAN single point (14 atoms, 192 k-points): 45 s on 4 vCPUs (Intel Xeon).", "Together these used 5.0 vCPU-minutes."]}}